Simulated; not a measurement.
{"formula": "As2S3", "space_group": "R-3m", "property": "spin–orbit splittings at the band edges", "method": {"name": "r²SCAN with spin–orbit coupling", "program": "dft", "known_error": "In our tests on 11 semiconductors with no atom heavier than tellurium, r²SCAN's split-off energies were typically 5% under the measured ones (in Carrier and Wei, arXiv:cond-mat/0403409), while its gaps are usually too narrow, and its spin splittings have had only one test against measurement (Sakano et al., arXiv:1205.3005)."}, "notes": ["The bands, and so the gap, were made self-consistent with spin–orbit coupling, with no atom moved.", "The crystal has an inversion, which with time reversal keeps every level twofold, so no band's spins are split.", "Coordinates of k are in the reciprocal axes of the conventional cell."], "caution": "The crystal's structure or ground state is in some doubt; see the notes after the results.", "structure": {"cell": {"a": 3.609, "c": 27.071}, "sites": [["As", "6c", 0, 0, 0.3955], ["S", "3a", 0, 0, 0], ["S", "6c", 0, 0, 0.2211]], "relaxed_in": "r²SCAN+rVV10", "starting_structure": "a calculated one from the Open Quantum Materials Database"}, "values": {"r²SCAN_gap_without_the_coupling_eV": 0.96, "r²SCAN_gap_with_the_coupling_eV": 0.9, "valence_top_at": "near k = (0.2, 0, 1.25)", "conduction_bottom_at": "Γ", "valence_spin_splitting_meV": 0, "valence_spin_splitting_coefficient_α_eV_Å": 0, "conduction_split_off_energy_eV": 0.25, "conduction_spin_splitting_meV": 0, "conduction_spin_splitting_coefficient_α_eV_Å": 0}, "measured": ["Measured on As2S3 (phase not stated): band gap 2.44 eV.", "Measured on As2S3 (amorphous): optical gap 2.4 eV (Tauc gap, bulk glass, approximate).", "Measured on As2S3 (amorphous): optical gap 2.32 eV (Tauc plot)."], "ground_state": {"method": "r²SCAN+rVV10", "program": "dft", "energy_above_hull_meV_per_atom": 100, "magnetic_order": "none"}, "notes_on_the_results": {"notes": ["Without the coupling, the conduction edge at Γ has three levels within 241 meV. With it, the second pair of levels there lies 277 meV higher than the first, and the third 393 meV higher. That fits one threefold level which the crystal field has split, with a split-off energy of 253 meV, though the levels' orbitals weren't examined.", "Without the coupling, the valence edge isn't a threefold level that lies clear of the other bands, so it gets no split-off energy.", "The remaining notes are on the crystal's structure and ground state.", "The crystal lies 100 meV per atom above another structure of this formula, a measured one (COD 9008211) in space group P2_1/c.", "At its size, the gap in r²SCAN+rVV10 is typically 20 to 40% too narrow, by our tests, and can be under half the real one."]}, "run_times": {"this_property": ["r²SCAN single point, 2 runs (5 atoms): 4 s (100 k-points) and 5 s (432 k-points) on 4 vCPUs (AMD EPYC).", "r²SCAN single point with band energies, 3 runs (5 atoms, 338 k-points): from 6 s (bands at 48 k-points) to 9 s (bands at 145 k-points) on 4 vCPUs (AMD EPYC), summing to 21 s.", "r²SCAN+SOC single point with band energies (5 atoms, 169 k-points, with a search for the band edges over many further k-points): 8 s on 16 vCPUs (AMD EPYC).", "Together these used 4.1 vCPU-minutes."]}}